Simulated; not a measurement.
{"formula": "RuSeS", "space_group": "Pmn2_1", "property": "piezoelectric response", "method": {"name": "r²SCAN, from the Berry phases and stresses of strained cells, the Born charges and the vibrations at Γ, at 0 K", "program": "dft", "known_error": "In our tests of r²SCAN on three crystals like wurtzite, d₃₃ was 2 to 20% from the measured one, and a soft crystal's coefficients, or those whose electrons' and atoms' parts largely cancel, can be much further off."}, "notes": ["The coefficients are the independent ones of one domain, in Voigt's notation, with x along a and y in the plane of a and b. e is for a held strain, and d for a free crystal. Both change sign in the inverted crystal."], "caution": "Some of these results are doubtful; see the notes after them.", "structure": {"cell": {"a": 3.67, "b": 4.741, "c": 5.819}, "sites": [["Ru", "2a", 0, 0.2365, 0], ["Se", "2a", 0, 0.4542, 0.3801], ["S", "2a", 0, 0.0464, 0.6253]], "relaxed_in": "r²SCAN", "starting_structure": "a calculated one from the Alexandria database"}, "values": {"largest_longitudinal_e_C_per_m2": 0.2, "largest_longitudinal_d_pC_per_N": 0.6, "largest_shear_d_pC_per_N": 0.8, "size_of_hydrostatic_d_pC_per_N": 0.5, "largest_longitudinal_g_mV_m_per_N": 3.0, "largest_thickness_coupling_k2_percent": 0.1, "largest_shear_thickness_coupling_k2_percent": 0.0, "largest_clamped_film_e31f_C_per_m2": 0.12, "largest_harvesting_figure_GPa": 0.08, "e_C_per_m2": {"e15": 0.05, "e24": 0.07, "e31": -0.07, "e32": 0.02, "e33": -0.2}, "d_pC_per_N": {"d15": 0.7, "d24": 0.5, "d31": -0.3, "d32": 0.4, "d33": -0.6}, "elastic_constants_GPa": {"C11": 274, "C12": 125, "C13": 63.3, "C22": 250, "C23": 63.9, "C33": 367, "C44": 120, "C55": 72.9, "C66": 124}}, "ground_state": {"method": "r²SCAN", "program": "dft", "energy_above_hull_meV_per_atom": 44, "magnetic_order": "none"}, "notes_on_the_results": {"notes": ["The longitudinal e is largest in size along c, at −0.20 C/m². Of that, +0.01 comes from the electrons with the atoms held, and −0.21 from the atoms' shifts, to which the vibration at 263 cm⁻¹ (59% Se, 23% Ru and 19% S, by kinetic energy) gives −0.18.", "A plate's most nearly longitudinal thickness vibration has a coupling k² of up to 0.1%, with the plate's normal along c. Along it, the static permittivity with the cell held is 21.0, and the stiffness against stretching is 367 GPa. A shear thickness vibration's k² is under 0.1% in any cut.", "In a film that its substrate holds in the plane, the transverse coefficient e₃₁,f, which is the charge on its faces for a stretch in the plane, is up to 0.12 C/m² in size, with the film's normal along (x, y, z) = (0.00, 0.87, 0.49). With that normal, e₃₁,f is −0.12 C/m² for a stretch along (x, y, z) = (0.00, −0.49, 0.87), against −0.05 for one across that. Of the −0.12, +0.02 comes from the electrons with the atoms held, and −0.14 from the atoms' shifts, which follow the vibration at 209 cm⁻¹ (75% Ru and 23% Se, by kinetic energy). The harvesting figure e₃₁,f²/ε is up to 0.08 GPa, with the normal along (x, y, z) = (0.88, 0.00, 0.47), where e₃₁,f is 0.11 C/m² in size and the film's relative permittivity is 17.4.", "In size, the largest longitudinal d is 0.6 pC/N, along c. The largest voltage coefficient g of a plate with electrodes on its faces, which is d over the free crystal's permittivity, both along its normal, is 3.0 mV m/N, along c. The largest shear coefficient of any cut is 0.8 pC/N in size, with the field along (x, y, z) = (0.00, 0.52, 0.85), and the shear in a plane that contains the field. The hydrostatic coefficient, which is the polarisation that an equal pressure on all sides gives, is 0.5 pC/N in size. For a field along the polar axis, in whichever sense gives the larger result, the least of the three principal strain coefficients is −0.4 pC/N. That is no further from zero than its error of 0.8 pC/N, so its sign isn't settled.", "The remaining notes are on the crystal's structure and ground state.", "Another structure of this formula, one from the Materials Project in space group P2_13, lies 25 meV per atom below the crystal.", "At its size, the gap in r²SCAN is typically 20 to 40% too narrow, by our tests, and can be under half the real one."]}, "run_times": {"this_property": ["r²SCAN DFPT Γ-point phonons, permittivity and Born charges with their ground state (6 atoms, 224 k-points, further k-points of its own for the field's response): 46 s on 16 vCPUs (Intel Xeon).", "r²SCAN single point with Berry-phase polarisation, 7 runs (6 atoms, 378 k-points): 13 to 27 s each on 4 vCPUs (Intel Xeon), summing to 2.4 min.", "Together these used 22 vCPU-minutes."]}}